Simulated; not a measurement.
{"formula": "Gd10S19", "space_group": "P4_2/n", "property": "magnetic ground state among collinear orders", "method": {"name": "r²SCAN", "program": "dft", "known_error": "On compounds whose moments are Gd's in our tests, it told rightly whether a magnet has a net moment or is an antiferromagnet in 74 of 88, and gave a net moment to 14 of the 68 antiferromagnets. Its competing phases and elements may have used any of our builds. Put on one zero, their energies agreed within 0.13 meV per atom in nine of ten, but about one magnetic run in fifty ended in another state."}, "notes": ["The moments are spins alone, and a site's is that within a sphere whose radius is about 0.4 of its atom's shortest bond.", "A label such as Gd1 counts that element's sites, in the structure's order."], "caution": "Some of these results are doubtful; see the notes after them.", "values": {"magnetic_order": "antiferromagnetic", "kind_of_order_is_decided_in_this_method": false, "net_moment_μB_per_formula_unit": 0.0, "site_moments_μB": {"Gd1": [6.98, -6.98], "Gd2": [6.99, -6.99], "Gd3": [6.97, -6.97]}, "list_of_orders": [{"order": "the ground state's order (spins opposed in none of the Gd1–Gd3 pairs at 3.87 Å, none of the Gd3–Gd3 pairs at 3.88 Å, all of the Gd2–Gd3 pairs at 3.90 Å, all of the Gd1–Gd3 pairs at 5.29 Å, all of the Gd3–Gd3 pairs at 5.41 Å and all of the Gd2–Gd3 pairs at 5.48 Å)", "energy_meV_per_magnetic_atom": -2.2}, {"order": "spins opposed in 1/4 of the Gd1–Gd3 pairs at 3.87 Å, all of the Gd3–Gd3 pairs at 3.88 Å, 3/4 of the Gd2–Gd3 pairs at 3.90 Å, 3/4 of the Gd1–Gd3 pairs at 5.29 Å, half of the Gd3–Gd3 pairs at 5.41 Å and 3/4 of the Gd2–Gd3 pairs at 5.48 Å", "energy_meV_per_magnetic_atom": -1.9}, {"order": "spins opposed in 1/4 of the Gd1–Gd3 pairs at 3.87 Å, half of the Gd3–Gd3 pairs at 3.88 Å, 3/4 of the Gd2–Gd3 pairs at 3.90 Å, 3/4 of the Gd1–Gd3 pairs at 5.29 Å, half of the Gd3–Gd3 pairs at 5.41 Å and 3/4 of the Gd2–Gd3 pairs at 5.48 Å", "energy_meV_per_magnetic_atom": -1.9}, {"order": "parallel spins", "energy_meV_per_magnetic_atom": 0}]}, "structure": {"origin_choice": 2, "cell": {"a": 8.756, "c": 15.886}, "sites": [["Gd", "4e", 0.75, 0.25, 0.1148], ["Gd", "8g", 0.0411, 0.1517, 0.3781], ["Gd", "8g", 0.0548, 0.1456, 0.8969], ["S", "2a", 0.25, 0.25, 0.25], ["S", "4e", 0.75, 0.25, 0.4349], ["S", "8g", 0.0293, 0.6953, 0.2505], ["S", "8g", 0.0484, 0.1516, 0.0729], ["S", "8g", 0.0538, 0.1487, 0.5619], ["S", "8g", 0.0744, 0.6138, 0.7499]], "relaxed_in": "r²SCAN", "starting_structure": "a calculated one from the Materials Project"}, "ground_state": {"method": "r²SCAN", "program": "dft", "energy_above_hull_meV_per_atom": 0}, "notes_on_the_results": {"notes": ["By their coarse meshes of k-points, the list's energies can be several meV off.", "The magnetic order is undecided, since the lowest states are too close to rank with confidence. One of them has a net moment of 14.0 μB per formula unit, and the values are for another. Spins are parallel out to 3.88 Å, and opposed in all of the Gd2–Gd3 pairs at 3.90 Å and in all at 3.92 Å. The pairs that S bridges at over 140° are Gd–S–Gd at 5.38 Å (143°) and 5.64 Å (156°), all parallel; Gd–S–Gd at 5.48 Å (147°) and 5.60 Å (155°), all opposed; and Gd–S–Gd at 5.56 Å (150 to 151°), half opposed.", "This is the lowest state found from 84 collinear starts. The list's distances and energies, per Gd, are from rougher runs with fewer k-points, on the structure relaxed from parallel spins. With the full k-points, and relaxed only where that promised a gain, this state lies 2.2 meV per Gd below parallel spins. Relaxing this order promised next to no gain, so its structure is the one to which the parallel start relaxed. The gap depends on the order: in r²SCAN and on the same k-points, another state, with a net moment of 14.0 μB per formula unit, has a gap that is 0.07 eV narrower. The list leaves out further states, from −1.9 up.", "At its size, the gap in r²SCAN is typically 20 to 40% too narrow, by our tests, and can be under half the real one."]}}